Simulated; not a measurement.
{"material": "amorphous Si₀.₉Ba₀.₁O₁.₉ on InAlAs₂", "family": "amorphous insulators on silicon, germanium and other cubic channels", "design": {"channel": "InAlAs2", "host": "Si", "guest": "Ba", "share": 0.1, "nitrogen": 0}, "what": "one periodic stack of amorphous Si₀.₉Ba₀.₁O₁.₉ and InAlAs₂(001), with two interfaces", "formula": "Al24Ba5In24As40O113Si48", "method": "A stack is periodic, with two abrupt interfaces on InAlAs₂(001), and has no native oxide, interlayer, hydrogen or fixed charge. Both of the channel's faces end in Al and In. The insulator has just enough extra anions to take the electrons of the faces' cut bonds. The channel is an unstrained, ordered cell of eight atoms, and not a random alloy. The insulator was melted and quenched between the faces by the learned potential PET-MAD, with every mass set to 25 u, under restraints that keep the channel whole, its back bonds free of anions, the anions apart and the film unpolarised. Then r²SCAN relaxed it for up to about eight steps at one k-point, with the channel's inner planes held, and lined up the two sides by the potentials at their atoms. The insulator's edges are medians over 6 cells of the glass alone, which PET-MAD quenched and r²SCAN relaxed. They are from PBE0 with 1/ε∞ of exact exchange, in one snapshot of PET-MAD's zero-point and 300 K vibrations. The channel's edges are HSE06's at r²SCAN's lattice, with the valence edge raised as spin–orbit coupling raises r²SCAN's. The code is our DFT code, but for the channel's lattice and spin–orbit shift and the glass's ε∞, which are VASP's.", "check_against_measurements": {"summary": "This method failed its check, against internal photoemission from one group on 12 channels and photoemission from seven groups on silicon. Between channels, a change in the insulator's conduction edge over the channel's valence edge was 0.68 eV off (root mean square), where 0.5 was allowed and predicting no change gives 0.70. A change of insulator was 0.69 eV off for electrons, against 0.64, and 0.87 for holes, against 0.92. Without silica, both were about twice as far off as predicting no change. Against internal photoemission, the conduction edges of insulators other than silica lay 0.5 eV too low on silicon, on average, and 0.5 eV too high on germanium. Barriers for holes were 0.7 eV too high on average, and Al₂O₃'s and HfO₂'s on silicon 0.9 to 2.3 eV too high. Nine of the alloy channels weren't compared, SiGe among them. The channel's gap, which the barrier for electrons subtracts, is unchecked, as are the density, the permittivity and the bonds.", "properties": {}}, "caveats": ["The potential feels no long-range field, and it sets where the ions near the interface end up, and so the interface's dipole. Melting eight pairs again in r²SCAN moved their mean barriers by up to 0.7 eV, and the standard errors leave that out.", "A stack has a gap if r²SCAN gives it over 0.3 eV at its one k-point. The others are averaged in, and the mean is unsound if they are the majority.", "By our own rule, a cell is partly crystallised if its cations' strongest Bragg peak is over half a perfect crystal's. Glassy ones have 0.15 to 0.4 of it, and some lie between.", "The hybrid's gaps of these glasses can miss those of real films by about 2 eV either way. Silica's is 9.9 eV against a measured 8.9 (Afanas'ev and Stesmans, 2000)."], "this_stack": {"electron_barrier_ev": 3.256, "hole_barrier_ev": 3.661, "r2scan_gap_at_one_k_point_ev": 1.702}, "mean_of_all_stacks": {"electron_barrier_ev": 3.029, "hole_barrier_ev": 3.888, "percent_with_a_gap": 100.0}, "partly_crystallised": false, "strongest_bragg_peak_of_the_cations": 0.202, "mean_atom_of_the_channel_faces": {"bonds_to_insulator_anions": 2.125, "bonds_to_insulator_cations": 0.188, "bonds_along_the_face": 0.0, "share_with_under_four_bonds": 0.062}, "largest_force_left_ev_angstrom": 0.122, "quench_ps": 13.8, "structure_from_learned_potential": {"lattice_angstrom": [[11.771, 0.0, 0.0], [0.0, 11.771, 0.0], [0.0, 0.0, 33.426]], "sites_fractional": [["Al", 0.0315, 0.9842, 0.4336], ["In", 0.244, 0.2161, 0.4393], ["Al", 0.99, 0.5208, 0.4439], ["In", 0.2742, 0.7839, 0.422], ["Al", 0.4923, 0.0209, 0.457], ["In", 0.735, 0.233, 0.4247], ["Al", 0.5286, 0.527, 0.4422], ["In", 0.7169, 0.7352, 0.4545], ["As", 0.1153, 0.3756, 0.4029], ["As", 0.4006, 0.1251, 0.3959], ["As", 0.1201, 0.8791, 0.38], ["As", 0.3992, 0.6261, 0.3947], ["As", 0.6043, 0.3794, 0.3928], ["As", 0.9003, 0.1159, 0.3966], ["As", 0.6105, 0.883, 0.4055], ["As", 0.8768, 0.6357, 0.397], ["Al", 0.0057, 0.2548, 0.3532], ["In", 0.2663, 0.0158, 0.3483], ["Al", 0.9924, 0.7404, 0.3501], ["In", 0.2493, 0.4963, 0.3542], ["Al", 0.4993, 0.251, 0.3502], ["In", 0.7461, 0.9897, 0.3547], ["Al", 0.5122, 0.7604, 0.3535], ["In", 0.7528, 0.5051, 0.3537], ["As", 0.1142, 0.125, 0.3081], ["As", 0.3858, 0.375, 0.3081], ["As", 0.1142, 0.625, 0.3081], ["As", 0.3858, 0.875, 0.3081], ["As", 0.6142, 0.125, 0.3081], ["As", 0.8858, 0.375, 0.3081], ["As", 0.6142, 0.625, 0.3081], ["As", 0.8858, 0.875, 0.3081], ["Al", 0.0, 0.0, 0.2641], ["In", 0.25, 0.25, 0.2641], ["Al", 0.0, 0.5, 0.2641], ["In", 0.25, 0.75, 0.2641], ["Al", 0.5, 0.0, 0.2641], ["In", 0.75, 0.25, 0.2641], ["Al", 0.5, 0.5, 0.2641], ["In", 0.75, 0.75, 0.2641], ["As", 0.1142, 0.375, 0.2201], ["As", 0.3858, 0.125, 0.2201], ["As", 0.1142, 0.875, 0.2201], ["As", 0.3858, 0.625, 0.2201], ["As", 0.6142, 0.375, 0.2201], ["As", 0.8858, 0.125, 0.2201], ["As", 0.6142, 0.875, 0.2201], ["As", 0.8858, 0.625, 0.2201], ["Al", 0.0, 0.25, 0.1761], ["In", 0.25, 0.0, 0.1761], ["Al", 0.0, 0.75, 0.1761], ["In", 0.25, 0.5, 0.1761], ["Al", 0.5, 0.25, 0.1761], ["In", 0.75, 0.0, 0.1761], ["Al", 0.5, 0.75, 0.1761], ["In", 0.75, 0.5, 0.1761], ["As", 0.1142, 0.125, 0.1321], ["As", 0.3858, 0.375, 0.1321], ["As", 0.1142, 0.625, 0.1321], ["As", 0.3858, 0.875, 0.1321], ["As", 0.6142, 0.125, 0.1321], ["As", 0.8858, 0.375, 0.1321], ["As", 0.6142, 0.625, 0.1321], ["As", 0.8858, 0.875, 0.1321], ["Al", 0.0109, 0.9887, 0.0907], ["In", 0.2417, 0.2624, 0.087], ["Al", 0.9969, 0.5027, 0.0873], ["In", 0.2538, 0.7468, 0.0879], ["Al", 0.5001, 0.0002, 0.0893], ["In", 0.7516, 0.2531, 0.0882], ["Al", 0.4961, 0.5045, 0.0868], ["In", 0.7581, 0.7423, 0.0872], ["As", 0.1098, 0.3893, 0.0404], ["As", 0.3867, 0.1339, 0.0483], ["As", 0.1089, 0.8595, 0.046], ["As", 0.3892, 0.6307, 0.0396], ["As", 0.6177, 0.3842, 0.0423], ["As", 0.904, 0.124, 0.0516], ["As", 0.6101, 0.8672, 0.0467], ["As", 0.9055, 0.6348, 0.0402], ["Al", 0.0177, 0.2321, 0.0019], ["In", 0.2539, 0.9894, 0.0131], ["Al", 0.0361, 0.738, 0.9748], ["In", 0.2384, 0.5283, 0.9942], ["Al", 0.5252, 0.2277, 0.006], ["In", 0.7531, 0.0046, 0.0164], ["Al", 0.4692, 0.7941, 0.9963], ["In", 0.75, 0.5246, 0.0025], ["O", 0.8405, 0.87, 0.5493], ["O", 0.729, 0.5974, 0.9483], ["O", 0.1051, 0.5572, 0.738], ["O", 0.877, 0.8547, 0.8218], ["O", 0.5972, 0.1554, 0.4634], ["O", 0.3707, 0.8936, 0.986], ["O", 0.5104, 0.283, 0.7433], ["O", 0.6436, 0.1408, 0.54], ["O", 0.9192, 0.4307, 0.7094], ["O", 0.8411, 0.6517, 0.5673], ["O", 0.4227, 0.8168, 0.5462], ["Si", 0.3273, 0.349, 0.9201], ["Si", 0.6296, 0.296, 0.7673], ["O", 0.2026, 0.4495, 0.8223], ["O", 0.3765, 0.1824, 0.572], ["Ba", 0.8623, 0.082, 0.7921], ["Si", 0.9028, 0.7877, 0.6506], ["Ba", 0.6177, 0.9348, 0.7046], ["Si", 0.7882, 0.655, 0.712], ["Si", 0.1491, 0.8154, 0.6236], ["Si", 0.0536, 0.2201, 0.5656], ["O", 0.0582, 0.1117, 0.8344], ["Si", 0.0504, 0.4527, 0.6045], ["O", 0.2439, 0.4236, 0.947], ["O", 0.0711, 0.6357, 0.4643], ["Si", 0.8887, 0.7463, 0.5373], ["O", 0.6172, 0.7572, 0.506], ["Si", 0.8555, 0.169, 0.9346], ["O", 0.028, 0.7579, 0.5312], ["Si", 0.1328, 0.5484, 0.8455], ["Si", 0.2506, 0.4516, 0.6547], ["O", 0.3461, 0.7176, 0.9165], ["O", 0.0027, 0.5111, 0.8564], ["Si", 0.2101, 0.7031, 0.9112], ["O", 0.5163, 0.2409, 0.9537], ["O", 0.6266, 0.8853, 0.5714], ["Si", 0.8312, 0.8518, 0.8659], ["O", 0.7212, 0.5314, 0.7126], ["Ba", 0.6457, 0.7476, 0.802], ["O", 0.4037, 0.738, 0.7019], ["O", 0.3012, 0.5509, 0.6825], ["Si", 0.5642, 0.066, 0.8012], ["O", 0.4509, 0.7949, 0.7757], ["O", 0.0511, 0.3154, 0.5995], ["O", 0.6446, 0.1829, 0.795], ["O", 0.1703, 0.222, 0.5399], ["O", 0.1194, 0.4749, 0.6459], ["O", 0.7399, 0.3611, 0.6638], ["O", 0.9666, 0.065, 0.6645], ["O", 0.3384, 0.1763, 0.491], ["Si", 0.7566, 0.9121, 0.5849], ["O", 0.6609, 0.5741, 0.4483], ["O", 0.9378, 0.8611, 0.6887], ["O", 0.6286, 0.4345, 0.8744], ["O", 0.8277, 0.3553, 0.8403], ["O", 0.1469, 0.801, 0.8892], ["O", 0.5379, 0.0474, 0.8485], ["Si", 0.8786, 0.3441, 0.5102], ["O", 0.6338, 0.9658, 0.7818], ["O", 0.236, 0.7405, 0.6501], ["O", 0.32, 0.4574, 0.612], ["O", 0.9138, 0.2544, 0.9656], ["O", 0.1408, 0.0621, 0.9084], ["O", 0.4774, 0.5125, 0.5613], ["Si", 0.1889, 0.6338, 0.7659], ["O", 0.6389, 0.1264, 0.9933], ["O", 0.7989, 0.0278, 0.7152], ["O", 0.5366, 0.741, 0.9547], ["O", 0.1007, 0.2575, 0.9053], ["O", 0.0063, 0.0095, 0.7442], ["O", 0.7043, 0.7505, 0.7269], ["Si", 0.6345, 0.2259, 0.5035], ["O", 0.9187, 0.1451, 0.8932], ["Si", 0.6665, 0.3864, 0.6245], ["Si", 0.0539, 0.1438, 0.8799], ["O", 0.8706, 0.7123, 0.4902], ["Si", 0.7086, 0.4299, 0.8361], ["Si", 0.0787, 0.0684, 0.6382], ["O", 0.9419, 0.6657, 0.9442], ["O", 0.4412, 0.5016, 0.4832], ["O", 0.1439, 0.9463, 0.6365], ["O", 0.9374, 0.4101, 0.4737], ["O", 0.7999, 0.8497, 0.6254], ["O", 0.0967, 0.514, 0.5658], ["Si", 0.5544, 0.8551, 0.5298], ["Si", 0.899, 0.9149, 0.9434], ["O", 0.1673, 0.6763, 0.9596], ["O", 0.7135, 0.9277, 0.8684], ["O", 0.2206, 0.7663, 0.7522], ["O", 0.3676, 0.9749, 0.5997], ["Si", 0.321, 0.3842, 0.8311], ["O", 0.8446, 0.6719, 0.6673], ["O", 0.7635, 0.2762, 0.4907], ["O", 0.8458, 0.0395, 0.9568], ["Si", 0.5861, 0.9612, 0.882], ["O", 0.9528, 0.2444, 0.5323], ["Si", 0.3618, 0.7314, 0.7496], ["Si", 0.2828, 0.1996, 0.6789], ["Si", 0.3973, 0.2163, 0.7608], ["O", 0.1476, 0.0422, 0.4621], ["O", 0.4432, 0.0984, 0.7801], ["O", 0.2624, 0.9736, 0.5298], ["Si", 0.9286, 0.9939, 0.7057], ["O", 0.5594, 0.3354, 0.5159], ["Si", 0.5025, 0.4899, 0.88], ["Si", 0.8287, 0.5202, 0.5801], ["O", 0.019, 0.766, 0.6232], ["O", 0.5329, 0.4179, 0.6318], ["O", 0.7945, 0.8266, 0.954], ["O", 0.4276, 0.4707, 0.8394], ["O", 0.4377, 0.6352, 0.6292], ["Ba", 0.2373, 0.6146, 0.5324], ["O", 0.5833, 0.03, 0.924], ["O", 0.1965, 0.5835, 0.8856], ["O", 0.0505, 0.103, 0.5914], ["Si", 0.4176, 0.1008, 0.6081], ["O", 0.2809, 0.335, 0.6759], ["Si", 0.6649, 0.1399, 0.5875], ["Si", 0.3054, 0.2308, 0.5338], ["O", 0.0082, 0.8828, 0.9688], ["Si", 0.8125, 0.6962, 0.9332], ["Si", 0.4488, 0.5073, 0.6093], ["O", 0.9591, 0.4511, 0.784], ["Si", 0.4595, 0.4274, 0.523], ["O", 0.5252, 0.6251, 0.8848], ["O", 0.9218, 0.9132, 0.8959], ["O", 0.3121, 0.1773, 0.7255], ["O", 0.9201, 0.4883, 0.6136], ["O", 0.1667, 0.1534, 0.6604], ["O", 0.3495, 0.9364, 0.4558], ["O", 0.8961, 0.6335, 0.7426], ["O", 0.9762, 0.8717, 0.4596], ["Si", 0.3465, 0.6705, 0.6651], ["O", 0.307, 0.2182, 0.9379], ["O", 0.6861, 0.2709, 0.5991], ["Si", 0.4801, 0.7333, 0.9112], ["O", 0.18, 0.818, 0.4794], ["O", 0.5132, 0.8449, 0.8842], ["O", 0.765, 0.0484, 0.5945], ["O", 0.3239, 0.5988, 0.7639], ["O", 0.8344, 0.4354, 0.542], ["Si", 0.0281, 0.7604, 0.4814], ["Si", 0.7819, 0.4092, 0.7061], ["O", 0.797, 0.7271, 0.8852], ["Si", 0.9728, 0.5196, 0.7422], ["O", 0.7844, 0.5463, 0.8262], ["O", 0.6298, 0.4027, 0.7978], ["O", 0.2191, 0.8109, 0.5802], ["O", 0.7396, 0.3147, 0.7388], ["O", 0.384, 0.1434, 0.6523], ["Si", 0.6138, 0.1496, 0.9447], ["Ba", 0.1103, 0.8941, 0.8214], ["O", 0.5321, 0.9662, 0.5029], ["O", 0.5544, 0.0941, 0.6112], ["O", 0.3049, 0.3192, 0.8729], ["O", 0.7258, 0.2039, 0.9243], ["Si", 0.1771, 0.1744, 0.9351], ["O", 0.3418, 0.2983, 0.7941], ["O", 0.4438, 0.4277, 0.9176], ["Si", 0.321, 0.8948, 0.5643], ["O", 0.3381, 0.3661, 0.5314], ["Si", 0.9036, 0.4692, 0.8272], ["Si", 0.2352, 0.9499, 0.4834], ["O", 0.1317, 0.1545, 0.981], ["O", 0.7064, 0.4979, 0.6001], ["O", 0.1299, 0.6472, 0.8103]]}, "structure_after_r2scan": {"lattice_angstrom": [[11.771, 0.0, 0.0], [0.0, 11.771, 0.0], [0.0, 0.0, 33.426]], "sites_fractional": [["Al", 0.0339, 0.976, 0.4333], ["In", 0.2383, 0.2135, 0.4368], ["Al", 0.9823, 0.5118, 0.4415], ["In", 0.2775, 0.7875, 0.4241], ["Al", 0.494, 0.0226, 0.4582], ["In", 0.7345, 0.2328, 0.4265], ["Al", 0.5248, 0.5226, 0.4423], ["In", 0.6899, 0.7385, 0.4563], ["As", 0.1133, 0.375, 0.4022], ["As", 0.3994, 0.1272, 0.3952], ["As", 0.1235, 0.8739, 0.3799], ["As", 0.3973, 0.6273, 0.3955], ["As", 0.6043, 0.3771, 0.3936], ["As", 0.9003, 0.1158, 0.3987], ["As", 0.6053, 0.8868, 0.4054], ["As", 0.8702, 0.6368, 0.3975], ["Al", 0.0033, 0.2533, 0.353], ["In", 0.2653, 0.0152, 0.3484], ["Al", 0.9907, 0.7379, 0.3506], ["In", 0.2491, 0.4979, 0.354], ["Al", 0.4984, 0.251, 0.3499], ["In", 0.7479, 0.9921, 0.3551], ["Al", 0.5097, 0.7598, 0.3533], ["In", 0.7517, 0.5035, 0.3533], ["As", 0.1142, 0.125, 0.3081], ["As", 0.3858, 0.375, 0.3081], ["As", 0.1142, 0.625, 0.3081], ["As", 0.3858, 0.875, 0.3081], ["As", 0.6142, 0.125, 0.3081], ["As", 0.8858, 0.375, 0.3081], ["As", 0.6142, 0.625, 0.3081], ["As", 0.8858, 0.875, 0.3081], ["Al", 0.0, 0.0, 0.2641], ["In", 0.25, 0.25, 0.2641], ["Al", 0.0, 0.5, 0.2641], ["In", 0.25, 0.75, 0.2641], ["Al", 0.5, 0.0, 0.2641], ["In", 0.75, 0.25, 0.2641], ["Al", 0.5, 0.5, 0.2641], ["In", 0.75, 0.75, 0.2641], ["As", 0.1142, 0.375, 0.2201], ["As", 0.3858, 0.125, 0.2201], ["As", 0.1142, 0.875, 0.2201], ["As", 0.3858, 0.625, 0.2201], ["As", 0.6142, 0.375, 0.2201], ["As", 0.8858, 0.125, 0.2201], ["As", 0.6142, 0.875, 0.2201], ["As", 0.8858, 0.625, 0.2201], ["Al", 0.0, 0.25, 0.1761], ["In", 0.25, 0.0, 0.1761], ["Al", 0.0, 0.75, 0.1761], ["In", 0.25, 0.5, 0.1761], ["Al", 0.5, 0.25, 0.1761], ["In", 0.75, 0.0, 0.1761], ["Al", 0.5, 0.75, 0.1761], ["In", 0.75, 0.5, 0.1761], ["As", 0.1142, 0.125, 0.1321], ["As", 0.3858, 0.375, 0.1321], ["As", 0.1142, 0.625, 0.1321], ["As", 0.3858, 0.875, 0.1321], ["As", 0.6142, 0.125, 0.1321], ["As", 0.8858, 0.375, 0.1321], ["As", 0.6142, 0.625, 0.1321], ["As", 0.8858, 0.875, 0.1321], ["Al", 0.0081, 0.9915, 0.0904], ["In", 0.2384, 0.2638, 0.0875], ["Al", 0.9966, 0.5042, 0.087], ["In", 0.2502, 0.7502, 0.0868], ["Al", 0.4968, 0.0016, 0.0892], ["In", 0.748, 0.2554, 0.0891], ["Al", 0.4935, 0.5064, 0.0867], ["In", 0.7554, 0.7461, 0.0866], ["As", 0.103, 0.3849, 0.0396], ["As", 0.3787, 0.1326, 0.0483], ["As", 0.1013, 0.8612, 0.0456], ["As", 0.3857, 0.6293, 0.0386], ["As", 0.6134, 0.3829, 0.0423], ["As", 0.8965, 0.1265, 0.0514], ["As", 0.6025, 0.8665, 0.0455], ["As", 0.9059, 0.6376, 0.0391], ["Al", 0.0084, 0.2297, 0.0005], ["In", 0.2431, 0.9935, 0.0113], ["Al", 0.0214, 0.7198, 0.9716], ["In", 0.2438, 0.5091, 0.9936], ["Al", 0.5119, 0.2324, 0.0073], ["In", 0.7418, 0.0098, 0.0172], ["Al", 0.4602, 0.7932, 0.9951], ["In", 0.7485, 0.5218, 0.0035], ["O", 0.8275, 0.8802, 0.5536], ["O", 0.7068, 0.5999, 0.9515], ["O", 0.1145, 0.5288, 0.7396], ["O", 0.8501, 0.8492, 0.8242], ["O", 0.5914, 0.1536, 0.4653], ["O", 0.3605, 0.8925, 0.9869], ["O", 0.5078, 0.2855, 0.7433], ["O", 0.6409, 0.141, 0.5424], ["O", 0.9203, 0.4159, 0.71], ["O", 0.8234, 0.6603, 0.5695], ["O", 0.4103, 0.8262, 0.5499], ["Si", 0.3702, 0.3079, 0.9287], ["Si", 0.6266, 0.2929, 0.7677], ["O", 0.2067, 0.3982, 0.8352], ["O", 0.363, 0.1867, 0.5691], ["Ba", 0.8492, 0.0729, 0.7941], ["Si", 0.891, 0.7806, 0.6518], ["Ba", 0.6027, 0.9089, 0.7108], ["Si", 0.7962, 0.6465, 0.7162], ["Si", 0.1327, 0.8163, 0.6228], ["Si", 0.0453, 0.233, 0.568], ["O", 0.0471, 0.0839, 0.8358], ["Si", 0.0451, 0.4714, 0.5999], ["O", 0.2881, 0.368, 0.9621], ["O", 0.0478, 0.6309, 0.4664], ["Si", 0.8718, 0.7564, 0.5406], ["O", 0.5987, 0.7543, 0.5099], ["Si", 0.8455, 0.1649, 0.9343], ["O", 0.0081, 0.7629, 0.5297], ["Si", 0.1421, 0.5114, 0.8501], ["Si", 0.2275, 0.4568, 0.6547], ["O", 0.3287, 0.7224, 0.9143], ["O", 0.0072, 0.487, 0.8582], ["Si", 0.1965, 0.6845, 0.9106], ["O", 0.4982, 0.2479, 0.9517], ["O", 0.6131, 0.885, 0.5751], ["Si", 0.8077, 0.8551, 0.8688], ["O", 0.728, 0.5243, 0.719], ["Ba", 0.6403, 0.7339, 0.8069], ["O", 0.3947, 0.7334, 0.7004], ["O", 0.2868, 0.5522, 0.6822], ["Si", 0.5569, 0.0597, 0.7996], ["O", 0.4541, 0.7827, 0.7724], ["O", 0.0692, 0.335, 0.5984], ["O", 0.6356, 0.1781, 0.795], ["O", 0.1535, 0.2176, 0.5386], ["O", 0.1077, 0.5087, 0.6413], ["O", 0.7332, 0.368, 0.6647], ["O", 0.9448, 0.0601, 0.6674], ["O", 0.3253, 0.1799, 0.4896], ["Si", 0.7408, 0.9143, 0.5897], ["O", 0.6557, 0.5729, 0.4508], ["O", 0.9287, 0.8526, 0.6899], ["O", 0.6293, 0.4444, 0.8744], ["O", 0.8229, 0.3461, 0.8412], ["O", 0.1192, 0.7669, 0.8862], ["O", 0.517, 0.049, 0.846], ["Si", 0.8652, 0.3516, 0.5106], ["O", 0.6306, 0.9554, 0.7859], ["O", 0.2225, 0.748, 0.6507], ["O", 0.3094, 0.4419, 0.6154], ["O", 0.9023, 0.2534, 0.9647], ["O", 0.1198, 0.0424, 0.9119], ["O", 0.4617, 0.5045, 0.5624], ["Si", 0.2004, 0.6041, 0.7672], ["O", 0.6197, 0.1304, 0.9916], ["O", 0.783, 0.0126, 0.7185], ["O", 0.5227, 0.7463, 0.9516], ["O", 0.1089, 0.2399, 0.901], ["O", 0.9921, 0.995, 0.7463], ["O", 0.7163, 0.741, 0.734], ["Si", 0.6252, 0.2243, 0.5055], ["O", 0.9106, 0.1442, 0.893], ["Si", 0.6558, 0.3909, 0.6261], ["Si", 0.0457, 0.1253, 0.8804], ["O", 0.8439, 0.7222, 0.4929], ["Si", 0.7089, 0.4281, 0.8366], ["Si", 0.0579, 0.0694, 0.6416], ["O", 0.9199, 0.6574, 0.9411], ["O", 0.4356, 0.4993, 0.4831], ["O", 0.1174, 0.9467, 0.6345], ["O", 0.9274, 0.4034, 0.4721], ["O", 0.7855, 0.8443, 0.6285], ["O", 0.0847, 0.5349, 0.561], ["Si", 0.542, 0.8576, 0.533], ["Si", 0.8903, 0.9086, 0.9451], ["O", 0.1543, 0.6564, 0.9586], ["O", 0.6978, 0.9415, 0.8728], ["O", 0.2203, 0.7404, 0.7553], ["O", 0.3442, 0.986, 0.603], ["Si", 0.3359, 0.3515, 0.839], ["O", 0.8368, 0.6638, 0.6694], ["O", 0.7525, 0.2781, 0.4928], ["O", 0.8418, 0.0368, 0.9577], ["Si", 0.5644, 0.9661, 0.8808], ["O", 0.9375, 0.2624, 0.5382], ["Si", 0.3623, 0.7155, 0.7486], ["Si", 0.2579, 0.2095, 0.6803], ["Si", 0.3985, 0.2114, 0.7597], ["O", 0.1461, 0.0389, 0.4616], ["O", 0.4469, 0.0854, 0.7711], ["O", 0.2571, 0.9842, 0.5306], ["Si", 0.9126, 0.9831, 0.7079], ["O", 0.5431, 0.3287, 0.5178], ["Si", 0.4987, 0.4907, 0.8814], ["Si", 0.8134, 0.5255, 0.5781], ["O", 0.0046, 0.7607, 0.623], ["O", 0.5236, 0.4242, 0.6347], ["O", 0.7825, 0.8252, 0.9567], ["O", 0.4244, 0.4584, 0.8414], ["O", 0.4162, 0.6332, 0.627], ["Ba", 0.2307, 0.6304, 0.5261], ["O", 0.5513, 0.0373, 0.9222], ["O", 0.2011, 0.5563, 0.8902], ["O", 0.0325, 0.1227, 0.597], ["Si", 0.3961, 0.1135, 0.608], ["O", 0.2207, 0.3403, 0.6785], ["Si", 0.6486, 0.1425, 0.5905], ["Si", 0.2882, 0.2333, 0.5318], ["O", 0.9996, 0.8669, 0.9685], ["Si", 0.7899, 0.6962, 0.9345], ["Si", 0.4326, 0.502, 0.6101], ["O", 0.96, 0.4357, 0.7849], ["Si", 0.4446, 0.4239, 0.5229], ["O", 0.5098, 0.6286, 0.8823], ["O", 0.9064, 0.9076, 0.8973], ["O", 0.3055, 0.1914, 0.7253], ["O", 0.9101, 0.485, 0.6083], ["O", 0.149, 0.1368, 0.6688], ["O", 0.3547, 0.9495, 0.456], ["O", 0.9132, 0.622, 0.7423], ["O", 0.9724, 0.863, 0.4572], ["Si", 0.3301, 0.671, 0.6638], ["O", 0.3078, 0.173, 0.9379], ["O", 0.6715, 0.2733, 0.6017], ["Si", 0.463, 0.736, 0.909], ["O", 0.2005, 0.8198, 0.481], ["O", 0.4957, 0.8474, 0.8814], ["O", 0.7445, 0.0489, 0.6014], ["O", 0.3367, 0.5791, 0.7617], ["O", 0.8146, 0.4535, 0.5371], ["Si", 0.9845, 0.7467, 0.4808], ["Si", 0.7816, 0.4021, 0.7077], ["O", 0.7643, 0.7324, 0.8875], ["Si", 0.9793, 0.5013, 0.7428], ["O", 0.7923, 0.5397, 0.8268], ["O", 0.6309, 0.3995, 0.7982], ["O", 0.2043, 0.817, 0.58], ["O", 0.7369, 0.3047, 0.7389], ["O", 0.3567, 0.1744, 0.6488], ["Si", 0.5971, 0.1495, 0.9434], ["Ba", 0.0835, 0.867, 0.8188], ["O", 0.5299, 0.9679, 0.505], ["O", 0.5323, 0.1023, 0.6118], ["O", 0.3569, 0.2808, 0.8796], ["O", 0.7133, 0.1963, 0.924], ["Si", 0.1737, 0.1567, 0.9342], ["O", 0.354, 0.2735, 0.7996], ["O", 0.4469, 0.4333, 0.9203], ["Si", 0.3064, 0.9043, 0.5662], ["O", 0.3187, 0.3692, 0.5293], ["Si", 0.9063, 0.4548, 0.8284], ["Si", 0.2398, 0.9536, 0.4837], ["O", 0.1217, 0.1516, 0.9801], ["O", 0.6949, 0.4994, 0.6001], ["O", 0.1508, 0.6025, 0.8127]]}, "definitions": "The barrier for holes is the channel's valence edge less the insulator's, and that for electrons is the insulator's conduction edge less the channel's. By our own rule, the glass's valence edge passes over one filled level for every 20 anions, which in oxides usually puts it 0.2 to 0.7 eV under the highest, and with nitrogen can put it further. Its conduction edge passes over up to as many empty levels that are spread over fewer than ten atoms.", "run_times": ["r²SCAN and HSE06 on the channel's crystal in our DFT code (8 atoms): 322 s on 16 vCPUs (Intel Xeon).", "melt, quench and vibrations of the glass with PET-MAD, 6 runs (113 atoms): 2,093 to 2,197 s each on 4 vCPUs (AMD EPYC).", "r²SCAN relaxation of the glass in our DFT code, 6 runs (113 atoms): 228 to 357 s each on 16 vCPUs (AMD EPYC, Intel Xeon).", "levels of the glass in our DFT code, once with HSE06 and twice with dielectric-dependent PBE0, 6 runs (113 atoms): 229 to 503 s each on 16 vCPUs (AMD EPYC, Intel Xeon).", "melt and quench of the insulator on the channel with PET-MAD, 10 runs (254 atoms): 744 to 1,403 s each on 16 vCPUs (AMD EPYC, Intel Xeon).", "r²SCAN relaxation of the stack in our DFT code, 10 runs (254 atoms): 277 to 635 s each on 16 vCPUs (AMD EPYC, Intel Xeon)."]}